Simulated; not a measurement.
{"formula": "Ti4GeSe8", "space_group": "R-3m", "property": "relaxed structure and formation energy", "method": {"name": "r²SCAN", "program": "dft", "known_error": "On compounds other than oxides and halides in our tests, it missed measured formation enthalpies by 0.06 eV per atom and volumes by 1.6% on average. Its competing phases and elements may have used any of our builds. Put on one zero, their energies agreed within 0.13 meV per atom in nine of ten, but about one magnetic run in fifty ended in another state."}, "notes": ["A learned potential took the relaxation's first steps, and DFT finished it. No distortion of lower symmetry was looked for, except any that an order of spins or orbitals brings, so the crystal may be unstable against one.", "The hull is built from a list of measured and predicted phases of these elements, in the same method. Most of those were relaxed by a learned potential and then loosely by DFT, which in a few left the potential's cell as it was.", "In our tests the cohesive energies of 22 transition metals missed by 0.4 eV per atom on average, and a compound carries its elements' errors in proportion.", "The states at the Fermi level are averaged over about 0.1 eV.", "A label such as Ti1 counts that element's sites, in the structure's order.", "Our list of phases has no other structure of this formula, so none was compared.", "Without a U, r²SCAN can turn an insulating sulfide or selenide with moments into a metal, as r²SCAN did GaV₄S₈ in our tests, though most such metals had no gap in HSE06 either.", "r²SCAN can give a metal moments that are too large, or that the real one lacks, and can choose the wrong order."], "caution": "Some of these results are doubtful; see the notes after them.", "structure": {"cell": {"a": 7.207, "c": 19.749}, "sites": [["Ti", "3a", 0, 0, 0], ["Ti", "9e", 0.5, 0, 0], ["Ge", "3b", 0, 0, 0.5], ["Se", "6c", 0, 0, 0.2576], ["Se", "18h", 0.1663, 0.8337, 0.078]], "relaxed_in": "r²SCAN", "before_relaxation": {"source": "a calculated one from the Alexandria database", "space_group": "R-3m", "cell": {"a": 7.147, "c": 20.175}, "sites": [["Ti", "3a", 0, 0, 0], ["Ti", "9e", 0.5, 0, 0], ["Ge", "3b", 0, 0, 0.5], ["Se", "6c", 0, 0, 0.2577], ["Se", "18h", 0.1656, 0.8344, 0.078]]}}, "values": {"formation_energy_eV_per_atom": -1.124, "energy_above_hull_meV_per_atom": 73, "cohesive_energy_eV_per_atom": 4.42, "band_gap_eV": 0.0, "states_at_fermi_level_per_eV_per_atom": 0.47, "unenhanced_sommerfeld_coefficient_mJ_per_K2_per_mol_of_atoms": 1.12, "density_g_per_cm3": 5.02, "volume_Å3_per_atom": 22.78, "magnetic_order": "ferromagnetic", "kind_of_order_is_decided_in_this_method": false, "net_moment_μB_per_formula_unit": 1.87, "dimensions_of_bonding": 3, "is_polar": false, "nearest_neighbours_Å": {"Ti–Se": 2.56, "Ge–Se": 2.72}, "neighbours": {"Ti1": "6 Se at 2.58 Å [TiSe₆ octahedron]", "Ti2": "6 Se (2 at 2.56 and 4 at 2.59 Å) [TiSe₆ octahedron]", "Ge": "6 Se at 2.72 Å [GeSe₆ octahedron, angles 83 to 97°]", "Se1": "3 Ti at 2.56 Å", "Se2": "3 Ti (1 at 2.58 and 2 at 2.59 Å) and 1 Ge at 2.72 Å"}, "shortest_distances_of_other_pairs_Å": {"Ti–Ti": 3.6, "Ti–Ge": 3.89}, "lowest_mixture_of_other_formulas": [{"formula": "TiSe2", "space_group": "P-3m1", "share_of_atoms": 0.923, "formation_energy_eV_per_atom": -1.297, "structure_is_from": "the Materials Project"}, {"formula": "Ge", "share_of_atoms": 0.077}], "energy_above_that_mixture_meV_per_atom": 73}, "notes_on_the_results": {"notes": ["Through its 6 Se, Ti1 shares edges with 6 Ti, and corners with 6 Ge. Through its 6 Se, Ti2 shares edges with 6 Ti and 2 Ge. Through its 6 Se, Ge shares edges with 6 Ti, and corners with 6 Ti.", "The formation energy is relative to ω-Ti (lower in r²SCAN than its usual form), diamond Ge and trigonal Se.", "The magnetic order is undecided, since the lowest states are too close to rank with confidence."]}, "run_times": {"relaxation_and_ground_state": ["The learned potential PET-MAD, first guess at the structure, which DFT may not use (13 atoms): 11 s on 4 vCPUs (AMD EPYC).", "r²SCAN single point, 2 runs (13 atoms): 12 s (196 k-points, light settings) and 15 s (50 k-points, spin-polarised) on 4 vCPUs (AMD EPYC).", "r²SCAN single point, 13 runs (spin-polarised): from 8 s (13 atoms, 196 k-points, light settings) to 50 s (26 atoms, 100 k-points, light settings) on 16 vCPUs, summing to 5.1 min.", "r²SCAN relaxation (13 atoms, 162 k-points, spin-polarised, 5 steps): 24 s on 16 vCPUs (AMD EPYC).", "r²SCAN single point (13 atoms, 196 k-points, spin-polarised, light settings): 61 s on 16 vCPUs (AMD EPYC).", "r²SCAN single point with band energies, 2 runs (13 atoms, 400 k-points, spin-polarised): 19 s (bands at 6 k-points) and 27 s (bands at 101 k-points) on 16 vCPUs (AMD EPYC).", "Together these used 2.0 vCPU-hours."]}}